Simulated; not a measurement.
{"material": "R-3c GaF₃(01-12) on P4₁2₁2 TeO₂(100)", "family": "junctions of semiconductors and insulators", "design": {"substrate": "TeO2", "film": "GaF3", "fit": 1}, "method": "One abrupt interface between two stoichiometric slabs in vacuum, at 0 K, with the film strained to the substrate. Indices are on the axes of each space group's standard setting. Each crystal was relaxed beforehand in r²SCAN+rVV10 in VASP. The learned potential PET-MAD ranked its faces and endings, and with D3 chose the arrangement, and but for magnetic metals and some other magnets set the film's thinning and inner displacements and each slab's far face, which DFT holds as they are. r²SCAN+rVV10 in our DFT code (PAW, 480 eV, dipole correction) relaxed up to 6 Å on each side of the interface, and the same atoms of each slab alone, for up to three pairs of endings. The values are those of the pair with the highest work of separation less the cost of its two cuts, which is the potential's less what the bare slabs gain in DFT. Band edges are those of the unstrained bulk crystals in HSE06, plus any spin–orbit shift from r²SCAN in VASP, lined up by the atoms' potentials in each slab's middle, and followed to the interface along any field there.", "check_against_measurements": {"summary": "The valence offsets were compared with published measurements on 103 pairs, whatever face was measured, and the conduction offsets on 40, many of them derived from measured gaps. They were 0.91 and 0.93 eV off (root mean square). Half of the valence offsets were within 0.38 eV, but 19 missed by over 1 eV, and the worst by 3.9 eV. Sorted afterwards, those with a face that is said to be made neutral by a partly filled plane, or with a warning of a field, did no better than predicting no change, and those with a gap of over 6 eV were about 1.2 eV off. The work and the dipole are unchecked. About a fifth of the library was added after this comparison: most of its magnets, ordered alloys and semimetals, every crystal of over 24 atoms, and those with Pr, Nd or a noble gas.", "properties": {"valence offset": {"bar": "missed, with a mean error in a change of 0.92 eV, against a bar of 0.35 and 1.76 for predicting no change", "least_change_taken_as_resolved": "0.95 eV"}, "conduction offset": {"bar": "missed, with a mean error in a change of 0.70 eV, against a bar of 0.35 and 1.42 for predicting no change", "least_change_taken_as_resolved": "0.95 eV"}}}, "known_limit": "Our DFT code often warns that a k-mesh, which is shifted off Γ, lacks the crystal's symmetry. For 107 bulk crystals with that warning, the HSE06 gaps were within 0.1 eV of VASP's. Its effect on the slabs is untested.", "warnings": ["Nothing tests how far the two crystals would react in time, or whether this interface could be grown. Other faces, endings or oxygen contents can give very different values."], "caution": "Some of these results are doubtful; see the notes after them.", "substrate": {"formula": "TeO2", "space_group": "P4_12_12", "lattice_lengths_A": [4.776, 4.776, 7.6], "face": "(100)", "cells_in_the_ending": 1, "outer_planes_before_relaxing": "Te, O at 0.5 Å, O₂ at 1.1 Å, O at 1.6 Å (the cut goes through a plane of Te₂, and leaves it partly filled, with Te)", "on_the_relaxed_bare_face": "each element's outermost atom lies at a depth of 0.0 Å for Te and 0.2 Å for O", "hse06_gap_eV": 4.13, "r2scan_rvv10_gap_without_spin_orbit_coupling_eV": 3.46, "spin_orbit_coupling_included": true, "bare_ionisation_energy_eV": 6.54, "bare_electron_affinity_eV": 2.41}, "film": {"formula": "GaF3", "space_group": "R-3c", "lattice_lengths_A": [4.829, 4.829, 13.186], "face": "(01-12)", "cells_in_the_ending": 1, "outer_planes_before_relaxing": "F, F₂ at 1.3 Å, Ga₂ at 1.8 Å, F₂ at 2.2 Å (the cut goes through a plane of F₂, and leaves it partly filled, with F)", "on_the_relaxed_bare_face": "each element's outermost atom lies at a depth of 0.0 Å for F and 1.6 Å for Ga", "note": "The lattice lengths are the unstrained crystal's, and the bare levels the strained film's.", "hse06_gap_eV": 7.76, "r2scan_rvv10_gap_without_spin_orbit_coupling_eV": 6.19, "spin_orbit_coupling_included": true, "bare_ionisation_energy_eV": 13.44, "bare_electron_affinity_eV": 5.68}, "fit": "3 cells of GaF₃(01-12) on 2 of TeO₂(100), with [2-1-10] along [010], in 72.6 Å² and 240 atoms; the film is strained by −1.1% and −2.7% in the plane and +0.1% along its normal", "values": {"valence_offset_eV": -6.87, "conduction_offset_eV": -3.23, "work_of_separation_J_per_m2": 0.17, "shortest_distance_across_A": 2.73, "interface_dipole_eV": 0.03, "alignment": "staggered (type II), with the lower conduction edge in GaF₃ and the higher valence edge in TeO₂"}, "standard_errors": {"valence_offset_eV": 0.2, "conduction_offset_eV": 0.2, "interface_dipole_eV": 0.2}, "definitions": {"valence_offset_eV": "The film's valence edge less the substrate's.", "conduction_offset_eV": "The film's conduction edge less the substrate's.", "work_of_separation_J_per_m2": "The energy to part the interface into two relaxed slabs, with the film still strained.", "shortest_distance_across_A": "The shortest distance between an atom of the substrate and one of the film.", "interface_dipole_eV": "How far joining raises the film's levels against the substrate's, from where a common vacuum level puts them.", "standard_errors": "Rough allowances for tied endings, a field in a slab, charge in r²SCAN's bands or a semimetal's gap on the k-mesh. They aren't statistical, and leave out the method's own error."}, "search": ["the learned potential PET-MAD, with D3's dispersion, relaxed 32 placings, and has a work of separation of 0.55 J/m² for this one", "TeO₂ ends, before relaxing and in one cell of its face, in Te, O at 0.5 Å, O₂ at 1.1 Å, O at 1.6 Å (the cut goes through a plane of Te₂, and leaves it partly filled, with Te)", "GaF₃ ends, before relaxing and in one cell of its face, in F, F₂ at 1.3 Å, Ga₂ at 1.8 Å, F₂ at 2.2 Å (the cut goes through a plane of F₂, and leaves it partly filled, with F)"], "other_endings": [], "bonding": "shortest distance across 2.73 Å (F–Te, the film's atom first); contacts within 1.17 times their covalent radii and 0.7 Å of both atoms' shortest: none", "structure": {"cell_A": [[4.776, 0.0, 0.0], [0.0, 15.2, 0.0], [0.0, 0.0, 56.0]], "symbols": "Te O O O O Te Te O O O O Te Te O O O O Te Te O O O O Te Te O O O O Te Te O O O O Te Te O O O O Te Te O O O O Te Te O O O O Te Te O O O O Te Te O O O O Te Te O O O O Te Te O O O O Te Te O O O O Te Te O O O O Te Te O O O O Te F F F Ga Ga F F F F F F Ga Ga F F F F F F Ga Ga F F F F F F Ga Ga F F F F F F Ga Ga F F F F F F Ga Ga F F F F F F Ga Ga F F F F F F Ga Ga F F F F F F Ga Ga F F F F F F Ga Ga F F F F F F Ga Ga F F F F F F Ga Ga F F F F F F Ga Ga F F F F F F Ga Ga F F F F F F Ga Ga F F F F F F Ga Ga F F F F F F Ga Ga F F F F F F Ga Ga F F F", "substrate_atoms": 96, "positions_from_the_learned_potential_A": [[4.68, 15.11, 7.11], [3.18, 6.4, 7.28], [1.65, 4.14, 8.08], [4.06, 1.51, 7.84], [0.88, 6.99, 8.67], [2.24, 5.55, 9.06], [2.48, 2.03, 9.32], [3.62, 3.41, 9.9], [0.72, 5.25, 10.5], [3.12, 0.58, 10.41], [1.24, 2.41, 10.96], [0.12, 3.82, 11.57], [4.64, 0.01, 11.73], [3.52, 6.19, 12.28], [1.73, 4.29, 12.83], [4.12, 1.41, 12.9], [1.16, 7.11, 13.4], [2.28, 5.7, 13.95], [2.5, 1.9, 14.17], [3.62, 3.31, 14.72], [0.66, 5.21, 15.21], [3.04, 0.49, 15.29], [1.23, 2.39, 15.79], [0.11, 3.8, 16.34], [4.67, 0.0, 16.56], [3.54, 6.19, 17.1], [1.73, 4.29, 17.6], [4.12, 1.41, 17.68], [1.16, 7.11, 18.18], [2.28, 5.7, 18.73], [2.5, 1.9, 18.94], [3.62, 3.31, 19.49], [0.66, 5.21, 19.99], [3.04, 0.49, 20.07], [1.25, 2.36, 20.59], [0.2, 3.81, 21.21], [4.65, 15.19, 21.4], [3.52, 6.21, 21.91], [1.73, 4.35, 22.41], [4.04, 1.45, 22.42], [1.12, 7.15, 22.96], [2.3, 5.81, 23.61], [2.98, 1.84, 24.16], [4.75, 2.47, 24.74], [0.61, 5.25, 24.81], [3.06, 0.15, 24.86], [2.38, 3.26, 25.83], [0.59, 3.81, 26.02], [4.68, 7.51, 7.11], [3.18, 14.0, 7.28], [1.65, 11.74, 8.08], [4.06, 9.11, 7.84], [0.88, 14.59, 8.67], [2.24, 13.15, 9.06], [2.48, 9.63, 9.32], [3.62, 11.01, 9.9], [0.72, 12.85, 10.5], [3.12, 8.18, 10.41], [1.24, 10.01, 10.96], [0.12, 11.42, 11.57], [4.64, 7.61, 11.73], [3.52, 13.79, 12.28], [1.73, 11.89, 12.83], [4.12, 9.01, 12.9], [1.16, 14.71, 13.4], [2.28, 13.3, 13.95], [2.5, 9.5, 14.17], [3.62, 10.91, 14.72], [0.66, 12.81, 15.21], [3.04, 8.09, 15.29], [1.23, 9.99, 15.79], [0.11, 11.4, 16.34], [4.67, 7.6, 16.56], [3.54, 13.79, 17.1], [1.73, 11.89, 17.6], [4.12, 9.01, 17.68], [1.16, 14.71, 18.18], [2.28, 13.3, 18.73], [2.5, 9.5, 18.94], [3.62, 10.91, 19.49], [0.66, 12.81, 19.99], [3.04, 8.09, 20.07], [1.26, 9.99, 20.58], [0.14, 11.41, 21.18], [4.67, 7.59, 21.33], [3.44, 13.82, 21.92], [1.65, 11.94, 22.45], [4.12, 9.06, 22.38], [1.02, 14.72, 23.07], [2.24, 13.39, 23.6], [2.44, 9.29, 23.72], [3.66, 10.75, 24.27], [0.76, 12.65, 25.04], [3.05, 7.8, 24.63], [1.32, 9.78, 25.41], [0.05, 11.1, 25.79], [2.62, 0.5, 48.89], [0.15, 11.46, 47.66], [4.32, 13.95, 47.73], [3.33, 0.33, 47.3], [0.89, 12.97, 46.95], [1.82, 14.52, 46.65], [2.49, 12.09, 46.65], [0.17, 12.81, 45.27], [3.92, 0.14, 45.44], [2.44, 13.57, 44.1], [1.75, 0.9, 44.1], [0.92, 12.62, 43.55], [3.31, 15.16, 43.63], [4.14, 11.68, 43.09], [0.06, 14.21, 43.08], [2.63, 14.98, 41.82], [1.58, 12.45, 41.82], [0.07, 0.55, 40.57], [4.14, 13.22, 40.56], [3.3, 14.81, 40.06], [0.91, 12.27, 40.05], [1.76, 13.86, 39.55], [2.45, 11.33, 39.54], [0.24, 12.1, 38.29], [3.96, 14.63, 38.29], [2.45, 12.86, 37.03], [1.75, 0.2, 37.03], [0.91, 11.92, 36.52], [3.3, 14.45, 36.52], [4.14, 0.84, 36.01], [0.06, 13.51, 36.01], [2.63, 14.28, 34.75], [1.58, 11.74, 34.75], [0.07, 15.04, 33.49], [4.14, 12.51, 33.49], [3.28, 14.11, 33.05], [0.91, 11.57, 33.0], [1.78, 13.14, 32.44], [2.44, 0.47, 32.43], [0.26, 11.36, 31.15], [4.06, 13.92, 31.31], [2.43, 12.16, 29.98], [1.66, 14.57, 29.79], [0.89, 11.23, 29.38], [3.31, 13.76, 29.67], [4.01, 0.05, 28.89], [4.62, 12.75, 28.83], [1.42, 1.06, 27.64], [2.62, 5.57, 48.89], [0.15, 1.32, 47.66], [4.32, 3.81, 47.73], [3.33, 5.4, 47.3], [0.89, 2.84, 46.95], [1.82, 4.39, 46.65], [2.49, 1.96, 46.65], [0.17, 2.67, 45.27], [3.92, 5.21, 45.44], [2.44, 3.43, 44.1], [1.75, 5.97, 44.1], [0.92, 2.49, 43.55], [3.31, 5.03, 43.63], [4.14, 1.55, 43.09], [0.06, 4.08, 43.08], [2.63, 4.85, 41.82], [1.58, 2.31, 41.82], [0.07, 5.62, 40.57], [4.14, 3.09, 40.56], [3.3, 4.67, 40.06], [0.91, 2.14, 40.05], [1.76, 3.73, 39.55], [2.45, 1.19, 39.54], [0.24, 1.96, 38.29], [3.96, 4.49, 38.29], [2.45, 2.73, 37.03], [1.75, 5.27, 37.03], [0.91, 1.79, 36.52], [3.3, 4.32, 36.52], [4.14, 5.91, 36.01], [0.06, 3.37, 36.01], [2.63, 4.14, 34.75], [1.58, 1.61, 34.75], [0.07, 4.91, 33.49], [4.14, 2.38, 33.49], [3.28, 3.97, 33.06], [0.91, 1.44, 32.98], [1.78, 3.01, 32.44], [2.44, 5.54, 32.43], [0.26, 1.23, 31.12], [4.05, 3.79, 31.32], [2.38, 2.0, 29.93], [1.65, 4.45, 29.93], [0.83, 1.05, 29.3], [3.26, 3.59, 29.7], [3.97, 5.11, 28.93], [4.6, 2.66, 28.86], [1.43, 5.72, 27.66], [2.62, 10.64, 48.89], [0.15, 6.39, 47.66], [4.32, 8.88, 47.73], [3.33, 10.47, 47.3], [0.89, 7.9, 46.95], [1.82, 9.45, 46.65], [2.49, 7.02, 46.65], [0.17, 7.74, 45.27], [3.92, 10.28, 45.44], [2.44, 8.5, 44.1], [1.75, 11.04, 44.1], [0.92, 7.55, 43.55], [3.31, 10.09, 43.63], [4.14, 6.61, 43.09], [0.06, 9.15, 43.08], [2.63, 9.92, 41.82], [1.58, 7.38, 41.82], [0.07, 10.68, 40.57], [4.14, 8.15, 40.56], [3.3, 9.74, 40.06], [0.91, 7.21, 40.05], [1.76, 8.79, 39.55], [2.45, 6.26, 39.54], [0.24, 7.03, 38.29], [3.96, 9.56, 38.29], [2.45, 7.8, 37.03], [1.75, 10.33, 37.03], [0.91, 6.85, 36.52], [3.3, 9.39, 36.52], [4.14, 10.97, 36.01], [0.06, 8.44, 36.01], [2.63, 9.21, 34.75], [1.58, 6.67, 34.75], [0.07, 9.98, 33.49], [4.14, 7.45, 33.49], [3.28, 9.04, 33.05], [0.91, 6.5, 32.98], [1.79, 8.07, 32.42], [2.44, 10.6, 32.43], [0.27, 6.34, 31.12], [4.05, 8.85, 31.28], [2.38, 7.1, 29.77], [1.75, 9.55, 29.76], [0.82, 6.07, 29.32], [3.36, 8.65, 29.63], [4.13, 10.16, 28.86], [4.67, 7.67, 28.78], [1.6, 11.26, 27.71]], "relaxed_positions_A": [[4.68, 15.11, 7.11], [3.18, 6.4, 7.28], [1.65, 4.14, 8.08], [4.06, 1.51, 7.84], [0.88, 6.99, 8.67], [2.24, 5.55, 9.06], [2.48, 2.03, 9.32], [3.62, 3.41, 9.9], [0.72, 5.25, 10.5], [3.12, 0.58, 10.41], [1.24, 2.41, 10.96], [0.12, 3.82, 11.57], [4.64, 0.01, 11.73], [3.52, 6.19, 12.28], [1.73, 4.29, 12.83], [4.12, 1.41, 12.9], [1.16, 7.11, 13.4], [2.28, 5.7, 13.95], [2.5, 1.9, 14.17], [3.62, 3.31, 14.72], [0.66, 5.21, 15.21], [3.04, 0.49, 15.29], [1.23, 2.39, 15.79], [0.11, 3.8, 16.34], [4.67, 0.0, 16.56], [3.54, 6.19, 17.1], [1.73, 4.29, 17.6], [4.12, 1.41, 17.68], [1.16, 7.11, 18.18], [2.28, 5.7, 18.73], [2.5, 1.9, 18.94], [3.62, 3.31, 19.49], [0.66, 5.21, 19.99], [3.04, 0.49, 20.07], [1.22, 2.35, 20.6], [0.17, 3.81, 21.16], [4.64, 15.18, 21.37], [3.61, 6.19, 21.89], [1.78, 4.34, 22.37], [3.97, 1.41, 22.46], [1.24, 7.17, 22.87], [2.34, 5.78, 23.5], [3.04, 1.77, 24.18], [4.78, 2.48, 24.78], [0.62, 5.26, 24.71], [3.15, 0.15, 24.96], [2.29, 3.35, 26.13], [0.52, 3.91, 25.99], [4.68, 7.51, 7.11], [3.18, 14.0, 7.28], [1.65, 11.74, 8.08], [4.06, 9.11, 7.84], [0.88, 14.59, 8.67], [2.24, 13.15, 9.06], [2.48, 9.63, 9.32], [3.62, 11.01, 9.9], [0.72, 12.85, 10.5], [3.12, 8.18, 10.41], [1.24, 10.01, 10.96], [0.12, 11.42, 11.57], [4.64, 7.61, 11.73], [3.52, 13.79, 12.28], [1.73, 11.89, 12.83], [4.12, 9.01, 12.9], [1.16, 14.71, 13.4], [2.28, 13.3, 13.95], [2.5, 9.5, 14.17], [3.62, 10.91, 14.72], [0.66, 12.81, 15.21], [3.04, 8.09, 15.29], [1.23, 9.99, 15.79], [0.11, 11.4, 16.34], [4.67, 7.6, 16.56], [3.54, 13.79, 17.1], [1.73, 11.89, 17.6], [4.12, 9.01, 17.68], [1.16, 14.71, 18.18], [2.28, 13.3, 18.73], [2.5, 9.5, 18.94], [3.62, 10.91, 19.49], [0.66, 12.81, 19.99], [3.04, 8.09, 20.07], [1.25, 10.0, 20.59], [0.11, 11.4, 21.14], [4.69, 7.61, 21.26], [3.49, 13.79, 21.93], [1.62, 11.95, 22.46], [4.13, 9.02, 22.37], [1.08, 14.77, 23.02], [2.23, 13.37, 23.56], [2.48, 9.27, 23.68], [3.68, 10.82, 24.15], [0.71, 12.75, 25.03], [3.11, 7.93, 24.72], [1.36, 9.93, 25.4], [0.01, 11.16, 25.67], [2.6, 0.52, 48.87], [0.13, 11.47, 47.63], [4.29, 13.96, 47.7], [3.3, 0.35, 47.28], [0.87, 12.98, 46.93], [1.79, 14.54, 46.63], [2.46, 12.1, 46.63], [0.15, 12.82, 45.25], [3.9, 0.16, 45.41], [2.42, 13.58, 44.07], [1.73, 0.92, 44.08], [0.89, 12.64, 43.53], [3.28, 15.18, 43.61], [4.12, 11.7, 43.06], [0.04, 14.23, 43.06], [2.6, 15.0, 41.8], [1.55, 12.46, 41.8], [0.04, 0.57, 40.54], [4.11, 13.23, 40.54], [3.27, 14.82, 40.03], [0.88, 12.29, 40.03], [1.73, 13.88, 39.53], [2.42, 11.34, 39.52], [0.21, 12.11, 38.26], [3.94, 14.64, 38.26], [2.43, 12.88, 37.01], [1.73, 0.21, 37.0], [0.88, 11.94, 36.5], [3.27, 14.47, 36.49], [4.12, 0.86, 35.99], [0.04, 13.52, 35.98], [2.6, 14.29, 34.73], [1.55, 11.76, 34.73], [0.04, 15.06, 33.47], [4.11, 12.53, 33.47], [3.26, 14.13, 33.0], [0.88, 11.59, 32.94], [1.73, 13.19, 32.48], [2.43, 0.52, 32.46], [0.23, 11.38, 31.15], [4.01, 13.94, 31.29], [2.39, 12.2, 30.09], [1.64, 14.6, 29.92], [0.89, 11.26, 29.35], [3.25, 13.76, 29.63], [3.97, 0.08, 28.95], [4.6, 12.78, 28.86], [1.48, 0.81, 27.67], [2.6, 5.59, 48.87], [0.13, 1.34, 47.63], [4.29, 3.83, 47.7], [3.3, 5.42, 47.28], [0.87, 2.85, 46.93], [1.79, 4.4, 46.63], [2.46, 1.97, 46.63], [0.15, 2.69, 45.25], [3.9, 5.22, 45.41], [2.42, 3.45, 44.07], [1.73, 5.99, 44.08], [0.89, 2.5, 43.53], [3.28, 5.04, 43.61], [4.12, 1.56, 43.06], [0.04, 4.1, 43.06], [2.6, 4.86, 41.8], [1.55, 2.33, 41.8], [0.04, 5.63, 40.54], [4.11, 3.1, 40.54], [3.27, 4.69, 40.03], [0.88, 2.16, 40.03], [1.73, 3.74, 39.53], [2.42, 1.21, 39.52], [0.21, 1.98, 38.26], [3.94, 4.51, 38.26], [2.43, 2.75, 37.01], [1.73, 5.28, 37.0], [0.88, 1.8, 36.5], [3.27, 4.34, 36.49], [4.12, 5.92, 35.99], [0.04, 3.39, 35.98], [2.6, 4.16, 34.73], [1.55, 1.62, 34.73], [0.04, 4.93, 33.47], [4.11, 2.4, 33.47], [3.26, 3.99, 32.99], [0.87, 1.45, 32.92], [1.72, 3.05, 32.46], [2.43, 5.58, 32.45], [0.25, 1.25, 31.13], [3.95, 3.79, 31.25], [2.34, 2.06, 29.88], [1.66, 4.5, 29.91], [0.83, 1.03, 29.26], [3.24, 3.61, 29.54], [4.01, 5.16, 28.92], [4.64, 2.65, 28.84], [1.53, 5.9, 27.67], [2.6, 10.65, 48.87], [0.13, 6.41, 47.63], [4.29, 8.9, 47.7], [3.3, 10.48, 47.28], [0.87, 7.92, 46.93], [1.79, 9.47, 46.63], [2.46, 7.04, 46.63], [0.15, 7.76, 45.25], [3.9, 10.29, 45.41], [2.42, 8.51, 44.07], [1.73, 11.05, 44.08], [0.89, 7.57, 43.53], [3.28, 10.11, 43.61], [4.12, 6.63, 43.06], [0.04, 9.16, 43.06], [2.6, 9.93, 41.8], [1.55, 7.4, 41.8], [0.04, 10.7, 40.54], [4.11, 8.17, 40.54], [3.27, 9.76, 40.03], [0.88, 7.22, 40.03], [1.73, 8.81, 39.53], [2.42, 6.28, 39.52], [0.21, 7.05, 38.26], [3.94, 9.58, 38.26], [2.43, 7.81, 37.01], [1.73, 10.35, 37.0], [0.88, 6.87, 36.5], [3.27, 9.4, 36.49], [4.12, 10.99, 35.99], [0.04, 8.46, 35.98], [2.6, 9.23, 34.73], [1.55, 6.69, 34.73], [0.04, 9.99, 33.47], [4.11, 7.46, 33.47], [3.26, 9.05, 33.0], [0.88, 6.51, 32.92], [1.74, 8.11, 32.45], [2.43, 10.64, 32.45], [0.27, 6.34, 31.12], [4.0, 8.86, 31.26], [2.37, 7.15, 29.86], [1.74, 9.6, 29.82], [0.85, 6.13, 29.27], [3.32, 8.69, 29.56], [4.12, 10.21, 28.89], [4.67, 7.71, 28.8], [1.72, 11.36, 27.79]], "largest_force_eV_per_A": 0.117}, "notes_on_the_results": {"warnings": ["TeO₂'s bare levels, and so the dipole, are those of its partly filled plane, and may be far from a real surface's. So may the line-up, where the crystals hardly bond.", "GaF₃'s bare levels, and so the dipole, are those of its partly filled plane, and may be far from a real surface's. So may the line-up, where the crystals hardly bond.", "In r²SCAN's narrower gaps the two crystals' bands overlap, so charge that passes between them may make the offsets too small.", "The joined cell has rearranged, moving an atom of O in TeO₂ by 1.6 Å, and another search could end elsewhere.", "The calculated cell of GaF₃ differs in shape from its measured one by over 5%, so the fit and the strains may not be the real crystal's."]}, "run_times": ["structure search with the learned potential PET-MAD and D3 (240 atoms): 1,456 s on 16 vCPUs (AMD EPYC).", "r²SCAN+rVV10 potentials and edges of a bulk crystal in our DFT code, 2 runs (8 to 12 atoms): 5 to 7 s each on 16 vCPUs (AMD EPYC).", "HSE06 band edges of a bulk crystal in our DFT code, 2 runs (8 to 12 atoms): 10 to 15 s each on 16 vCPUs (AMD EPYC, Intel Xeon).", "r²SCAN+rVV10 relaxation of a slab in our DFT code, 3 runs (96 to 240 atoms): 78 to 1,352 s each on 16 vCPUs (AMD EPYC).", "r²SCAN+rVV10 single point of a slab in our DFT code (240 atoms): 194 s on 60 vCPUs (Intel Xeon).", "r²SCAN+rVV10 single point of a slab in our DFT code, 2 runs (96 to 144 atoms): 96 to 116 s each on 16 vCPUs (AMD EPYC, Intel Xeon)."]}